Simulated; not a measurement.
{"material": "amorphous N₃₉H₃₁Si₃₀ at 2.412 g/cm³", "family": "covalent amorphous films", "design": {"base": "Si", "second": "N", "second_percent": 39, "third": "H", "third_percent": 31, "fourth": null, "fourth_percent": 0, "packing": 90}, "nominal_atomic_percent": {"H": 31.0, "N": 39.0, "Si": 30.0}, "method": "One cell of this glass, which learned potentials quenched from the melt and DFT then relaxed. One cell's values scatter about the glass's. Springs hindered gas molecules from forming while it was hot, and where there is Si they also hinder any O from bonding to C or H. The density is an input. So fast a quench leaves far more dangling bonds than a real film has, and the composition may really crystallise or unmix. VASP then calculated the cells in r²SCAN+rVV10 at one k-point, without spin. A learned potential proposes how the ions follow a strain or a field, and directions in which it slides are pinned. That can leave one cell's modulus a fifth too high. The moduli are Voigt's averages, an upper bound. Neighbours are counted within 0.4 Å of the sum of their covalent radii but not across four-membered rings, and their means are over the atoms other than hydrogen. The mean bond length averages each kind of bond's median, and leaves out bonds to hydrogen. The formation energy is from the elements' crystals and molecules, with no correction. The electrons' responses are plain r²SCAN's. The spectrum is of independent electrons on a finer mesh, with the empty bands raised by HSE06's shift. The index is at 633 nm, from ε∞ in a finite field, with that spectrum's dispersion.", "check_against_measurements": {"summary": "Against measurements on deposited films, at their measured densities, this method's mean error, and its root-mean-square error in a change, were: Young's modulus 15% high and 31% (9 cases, and 4 with no value); index 31% high and 76% (10 cases, and 7 with no value); dielectric constant κ 4% low and 23% (13 cases, and 1 with no value). Over amorphous materials of all sorts, they were 1% high and 2% for 50 bond lengths, and 1% high and 13% for 53 coordination numbers. The index did no better than predicting no change. No formation energy or thermal conductivity was compared.", "properties": {"Young's modulus": {"bar": "missed, with an error in a change of 31%, against a bar of 22% and 143% for predicting no change", "least_change_taken_as_resolved": "37%"}, "dielectric constant κ": {"bar": "missed, with an error in a change of 23%, against a bar of 15% and 40% for predicting no change", "least_change_taken_as_resolved": "27%"}, "mean bond length": {"bar": "missed, with an error in a change of 2.7% among films, against a bar of 2% and 22% for predicting no change", "least_change_taken_as_resolved": "4%"}, "mean coordination number": {"bar": "missed, with an error in a change of 13% (15% among films), against a bar of 10% and 69% for predicting no change", "least_change_taken_as_resolved": "17%"}}, "failed": {"refractive index": "an error in a change of 76%, against a bar of 3.5% and 18% for predicting no change"}}, "atoms_in_the_cell": {"H": 40, "N": 50, "Si": 38}, "density_g_per_cm3": 2.412, "youngs_modulus_gpa": 122.442, "mean_coordination": 3.477, "mean_bond_length_angstrom": 1.759, "formation_energy_ev_per_atom": -0.715, "pressure_gpa": 0.736, "bulk_modulus_gpa": 75.22, "shear_modulus_gpa": 49.826, "failures": [], "structure_from_the_learned_potential": {"cubic_cell_side_angstrom": 10.757, "positions_angstrom": {"H": [[6.56, 0.596, 7.953], [3.947, 4.56, 9.384], [2.415, 1.547, 8.9], [1.666, 1.182, 3.156], [4.014, 1.72, 2.4], [1.772, 9.952, 6.077], [10.038, 3.519, 2.917], [4.821, 6.332, 9.257], [1.675, 7.874, 1.301], [10.538, 0.974, 2.359], [2.677, 9.368, 10.39], [5.556, 7.957, 6.544], [3.206, 7.307, 7.607], [0.097, 6.421, 8.572], [7.059, 9.16, 7.172], [2.086, 5.572, 9.635], [9.47, 0.673, 3.927], [7.713, 2.908, 7.617], [10.326, 7.358, 10.423], [1.411, 9.72, 8.194], [3.186, 0.985, 0.414], [0.015, 5.077, 0.197], [3.182, 6.102, 1.669], [9.251, 10.495, 6.381], [0.709, 6.936, 2.916], [10.011, 8.021, 1.996], [0.473, 3.031, 0.551], [4.981, 2.988, 7.897], [5.18, 1.621, 9.598], [4.474, 5.799, 6.564], [1.944, 9.654, 3.333], [3.998, 10.199, 3.309], [7.946, 8.169, 2.371], [4.845, 8.903, 8.358], [10.112, 1.802, 10.056], [5.486, 0.03, 0.704], [4.574, 8.974, 1.887], [3.424, 7.506, 0.009], [3.895, 0.364, 7.193], [8.222, 8.018, 9.946]], "N": [[8.927, 7.421, 6.988], [6.747, 5.449, 7.85], [7.737, 3.01, 8.628], [5.157, 8.896, 9.326], [4.146, 9.687, 4.163], [9.405, 8.736, 4.519], [7.632, 2.132, 0.416], [8.695, 5.623, 9.328], [2.189, 7.267, 7.608], [9.592, 0.993, 9.676], [0.946, 9.608, 3.137], [5.911, 7.182, 0.739], [8.896, 5.694, 4.25], [1.606, 2.174, 2.942], [4.854, 2.277, 10.306], [0.144, 3.495, 5.044], [2.164, 0.959, 0.454], [8.276, 2.553, 5.245], [9.335, 10.288, 7.373], [5.139, 3.285, 6.942], [1.197, 4.546, 7.315], [2.839, 3.626, 0.832], [10.16, 0.637, 4.687], [0.192, 9.686, 0.367], [7.234, 8.845, 2.696], [8.596, 6.151, 1.193], [0.124, 1.863, 7.113], [6.83, 5.201, 2.532], [6.454, 4.522, 10.678], [0.336, 6.484, 5.446], [9.107, 4.778, 6.628], [2.541, 2.537, 8.686], [2.665, 2.677, 5.65], [5.519, 2.1, 4.394], [1.014, 9.288, 5.912], [6.852, 10.488, 5.081], [6.325, 10.223, 0.623], [4.546, 0.637, 6.465], [6.81, 0.481, 8.932], [1.857, 4.742, 3.422], [8.078, 8.894, 9.457], [5.111, 7.053, 3.54], [1.198, 10.577, 8.706], [4.822, 8.521, 6.132], [4.432, 4.279, 3.14], [2.631, 7.242, 4.774], [10.036, 1.247, 1.52], [6.442, 4.921, 5.17], [7.684, 1.024, 2.849], [9.124, 3.634, 2.477]], "Si": [[1.578, 7.678, 6.069], [1.44, 5.9, 8.371], [1.445, 6.284, 3.977], [5.178, 10.129, 5.498], [8.104, 4.369, 5.244], [9.708, 6.045, 10.639], [4.772, 7.45, 10.191], [5.643, 5.393, 3.692], [1.683, 3.233, 4.282], [0.012, 9.768, 4.576], [8.529, 5.233, 2.657], [9.31, 7.16, 5.231], [4.408, 2.227, 5.796], [7.1, 1.36, 4.468], [1.68, 2.875, 7.212], [3.093, 4.724, 2.158], [4.142, 8.012, 4.596], [8.386, 8.915, 7.737], [10.748, 4.826, 6.136], [10.492, 0.516, 8.135], [7.903, 1.633, 9.554], [5.631, 4.893, 6.68], [7.577, 10.366, 1.765], [0.526, 8.689, 1.731], [7.317, 4.553, 9.222], [8.607, 2.141, 1.846], [5.645, 8.051, 2.204], [7.563, 8.86, 4.596], [3.491, 3.306, 9.969], [8.419, 5.96, 7.675], [1.59, 10.332, 10.371], [5.066, 2.688, 2.786], [6.075, 2.931, 0.617], [6.884, 5.803, 0.95], [6.574, 9.747, 9.746], [1.617, 2.417, 1.208], [9.59, 10.666, 0.523], [9.997, 2.099, 5.582]]}}, "structure_relaxed_by_dft": {"cubic_cell_side_angstrom": 10.757, "positions_angstrom": {"H": [[6.504, 0.677, 8.1], [3.975, 4.521, 9.344], [2.335, 1.533, 8.891], [1.727, 1.19, 3.165], [4.075, 1.621, 2.389], [1.332, 9.993, 6.548], [10.004, 3.496, 3.08], [4.742, 6.379, 9.268], [1.567, 7.802, 1.279], [10.534, 0.835, 2.25], [2.587, 9.372, 10.449], [5.531, 7.949, 6.624], [3.16, 7.409, 7.695], [0.089, 6.332, 8.591], [7.2, 9.189, 7.103], [2.147, 5.553, 9.607], [9.473, 0.649, 3.853], [7.765, 2.877, 7.743], [10.275, 7.319, 10.355], [1.169, 9.628, 8.331], [3.116, 0.976, 0.42], [0.05, 5.05, 0.169], [3.27, 6.09, 1.583], [8.882, 10.743, 6.681], [0.598, 6.872, 2.903], [9.954, 7.944, 2.011], [0.423, 3.162, 0.695], [5.659, 2.846, 7.717], [5.268, 1.624, 9.602], [4.451, 5.789, 6.503], [1.917, 9.597, 3.259], [3.974, 10.207, 3.355], [7.886, 8.13, 2.485], [4.89, 8.957, 8.405], [9.968, 2.781, 8.829], [5.456, 10.661, 0.796], [4.48, 8.896, 1.896], [3.421, 7.586, 0.084], [3.914, 0.404, 7.207], [8.081, 7.81, 9.883]], "N": [[8.978, 7.386, 7.048], [6.744, 5.44, 7.843], [7.458, 2.917, 8.712], [5.172, 8.946, 9.383], [4.254, 9.654, 4.148], [9.387, 8.763, 4.544], [7.676, 2.22, 0.461], [8.665, 5.523, 9.346], [2.157, 7.261, 7.6], [9.804, 1.828, 9.155], [0.913, 9.505, 3.129], [5.903, 7.178, 0.767], [8.901, 5.68, 4.269], [1.675, 2.179, 2.94], [4.867, 2.209, 10.336], [0.18, 3.538, 4.963], [2.092, 0.982, 0.438], [8.33, 2.534, 5.251], [9.431, 10.301, 7.424], [5.088, 3.306, 7.003], [1.222, 4.528, 7.274], [2.866, 3.592, 0.8], [10.177, 0.639, 4.6], [0.093, 9.666, 0.359], [7.17, 8.797, 2.822], [8.602, 6.077, 1.183], [0.37, 1.788, 6.869], [6.836, 5.193, 2.547], [6.357, 4.536, 10.695], [0.331, 6.492, 5.445], [9.128, 4.745, 6.639], [2.553, 2.501, 8.652], [2.762, 2.771, 5.597], [5.56, 2.089, 4.403], [1.051, 9.295, 5.872], [6.879, 10.473, 5.118], [6.342, 10.171, 0.704], [4.562, 0.654, 6.464], [6.976, 0.416, 8.96], [1.902, 4.774, 3.368], [8.028, 8.73, 9.465], [5.085, 6.998, 3.568], [1.12, 10.57, 8.727], [4.843, 8.513, 6.138], [4.443, 4.229, 3.124], [2.605, 7.26, 4.745], [10.035, 1.211, 1.449], [6.46, 4.889, 5.173], [7.696, 1.005, 2.879], [9.127, 3.602, 2.565]], "Si": [[1.57, 7.689, 6.061], [1.456, 5.865, 8.356], [1.418, 6.293, 3.947], [5.2, 10.13, 5.527], [8.126, 4.342, 5.253], [9.704, 5.989, 10.625], [4.757, 7.497, 10.228], [5.646, 5.349, 3.704], [1.747, 3.272, 4.24], [0.021, 9.777, 4.573], [8.538, 5.205, 2.671], [9.204, 7.182, 5.252], [4.451, 2.255, 5.807], [7.146, 1.345, 4.483], [1.778, 2.874, 7.139], [3.134, 4.716, 2.096], [4.141, 7.986, 4.615], [8.465, 8.913, 7.793], [0.005, 4.832, 6.102], [10.535, 0.703, 8.098], [8.151, 1.539, 9.656], [5.623, 4.893, 6.678], [7.613, 10.294, 1.851], [0.434, 8.663, 1.693], [7.231, 4.497, 9.235], [8.652, 2.123, 1.854], [5.599, 8.027, 2.244], [7.604, 8.875, 4.648], [3.535, 3.252, 9.928], [8.428, 5.915, 7.701], [1.485, 10.342, 10.401], [5.085, 2.637, 2.787], [6.104, 2.904, 0.613], [6.871, 5.787, 0.961], [6.637, 9.744, 9.804], [1.573, 2.435, 1.207], [9.408, 10.651, 0.408], [10.095, 2.093, 5.486]]}}, "run_times": ["melt and quenches on learned NEPs in LAMMPS, and an anneal on PET-MAD-S 1.6, 6 runs (126 to 128 atoms): 6,297 to 7,651 s each on 4 vCPUs (AMD EPYC).", "r²SCAN+rVV10 relaxation in VASP, 6 runs (126 to 128 atoms): 1,369 to 2,783 s each on 16 vCPUs (AMD EPYC, Intel Xeon).", "r²SCAN response to a field in VASP (126 atoms): 1,183 s on 16 vCPUs (AMD EPYC).", "r²SCAN+rVV10 force constants in VASP (126 atoms): 914 s on 16 vCPUs (AMD EPYC).", "r²SCAN+rVV10 elastic constants in VASP, 3 runs (126 to 128 atoms): 618 to 1,053 s each on 16 vCPUs (AMD EPYC, Intel Xeon).", "HSE06 levels in VASP (126 atoms): 78 s on 16 vCPUs (Intel Xeon).", "r²SCAN optical spectrum in VASP (126 atoms): 324 s on 16 vCPUs (Intel Xeon)."]}